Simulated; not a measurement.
{"material": "amorphous SiO₂/largely crystalline HfO₂ with an oxide layer of 75% Zr and 25% Nb", "family": "dipole layers between amorphous silica and largely crystalline hafnia", "design": {"dopant": "Nb", "codopant": "Zr", "share": 75}, "added_cations_1e14_per_cm2": {"Nb": 1.81, "Zr": 5.44}, "method": "Learned potentials made this structure. NEP89 quenched the two films, and PET-MAD relaxed them, and then, with every mass set to 25 u, melted the middle of the stack at 5000 K, held it at 3200 K for 4.5 ps, cooled it to 1400 K in 9 ps and then to 100 K, and relaxed it. r²SCAN at 500 eV (PAW, Γ point, dipole correction) then relaxed it for up to 12 steps, towards 0.12 eV/Å. Atoms tagged 0 stayed where the potentials put them, and those tagged 2 moved as one body. The undoped stacks' and crystalline oxides' values were calculated beforehand in the DFT code, with the same PAW files. A threshold shift is the vacuum step of a blank, which is the same stack with a layer of HfO₂, less this stack's.", "check_against_measurements": "This method missed its check: for six elements, differences between mean shifts were 0.32 V off, where 0.25 was allowed and predicting no change gives 0.44. That supports a large change's direction, and not its size. The other quantities are unchecked. No measured shift was compared for Nb. No measured shift was compared for Zr.", "limits": "There is no silicon channel, gate metal or fixed charge, and the layer was put at the interface by hand. The potentials have no explicit long-range electrostatics. PET-MAD's energies favour large dipoles more than r²SCAN's do, so it probably exaggerates differences between layers. The slab's free faces can set its gap. The melt's height is fixed by an assumed volume for each oxide, which the added thickness mostly repeats.", "note": "This is one small glass. Its step scatters from glass to glass by 0.6 to 1.2 V, depending on the layer, so only the mean of many is a prediction. A state's shares are as the DFT code divides it among the atoms, and another division would give other shares.", "zero_of_the_shifts": "The blank only adds HfO₂ to HfO₂, which should shift nothing, yet its vacuum step lies 0.26 ± 0.05 V from that of the stack with no layer, for an unknown cause. So the zero of these shifts is unsure by about that much, and those from the blank were mostly more negative than the measured ones. This layer's mean shift is negative from the blank and positive from the stack with no layer, so the calculation doesn't show which way it moves a threshold.", "threshold_shift_of_all_cells_V": {"mean": -0.087, "standard_error": 0.065, "cells": 128, "mean_from_the_stack_with_no_layer": 0.178}, "r2SCAN": {"vacuum_step_hafnia_less_silica_eV": -0.276, "slab_gap_eV": 3.648, "highest_filled_state_shares": {"O": 0.95, "Si": 0.0, "Hf": 0.05, "Nb": 0.0, "Zr": 0.0}, "lowest_empty_state_shares": {"O": 0.35, "Si": 0.01, "Hf": 0.1, "Nb": 0.48, "Zr": 0.07}, "threshold_shift_V": -1.274, "largest_force_left_eV_per_angstrom": 0.065, "dopants": {"Nb": {"effective_coordination_number": 4.63, "oxygen_bond_angstrom": 1.908, "share_of_its_oxygens_on_Si": 0.2, "share_of_its_oxygens_on_Hf": 0.4}, "Zr": {"effective_coordination_number": 5.21, "oxygen_bond_angstrom": 2.087, "share_of_its_oxygens_on_Si": 0.41, "share_of_its_oxygens_on_Hf": 0.37}}, "Si_O_Si_bridges": 41, "oxygens_on_one_Si": 13, "O_O_bonds": 0}, "structure_from_the_learned_potentials": {"cell_angstrom": [10.5, 10.5, 30.0], "elements": "O O Si O O O O O O O Si O O O Si Si O O Si Si O O Si Si O O Si O Si Si O Si Si Si Si Si O Si Si O Si O Si O O O O O Si O O O O O O Si O O O O O O O Si O O Si O O O O O Hf O O Hf O O O O O Hf Hf Hf O Hf O O O O Hf O O O Hf O O Hf Hf O O O O O O O Hf O O O Hf Hf Hf O O O O O O O O Hf O O O Hf Hf Hf O Hf O Hf O O Hf O O O O Hf Hf Hf O O O Nb Zr O Zr O Nb O O O O Zr O Zr O O O O O Zr O O O Zr O", "tags": "0101110100101101000010010111110001110000000001010000111101111101111110002112122122111122222122111122112112122111211221212211211212222112112212211111111111111111111111111", "positions_angstrom": [[8.918, 8.432, 8.659], [4.207, 9.127, 12.766], [9.775, 1.052, 7.425], [7.731, 9.697, 10.514], [10.157, 8.266, 10.851], [5.302, 4.029, 11.371], [4.837, 8.443, 8.257], [2.129, 6.77, 11.036], [6.283, 1.078, 8.873], [0.777, 1.049, 6.838], [8.694, 1.294, 15.856], [5.702, 6.305, 5.828], [0.487, 0.635, 11.482], [4.84, 6.58, 10.253], [7.134, 6.383, 6.701], [1.494, 0.789, 12.781], [3.78, 4.45, 5.574], [2.109, 9.531, 5.713], [1.842, 8.138, 6.554], [5.511, 2.351, 8.227], [7.125, 1.121, 15.651], [2.535, 3.349, 7.527], [4.111, 5.93, 6.224], [8.6, 5.194, 10.496], [6.579, 3.515, 8.004], [1.279, 9.87, 13.53], [0.43, 1.557, 10.184], [3.009, 0.824, 12.149], [1.208, 8.361, 14.03], [8.652, 8.337, 10.203], [4.159, 5.885, 7.848], [8.142, 3.76, 7.726], [2.794, 3.078, 9.096], [6.766, 0.585, 10.39], [0.982, 4.292, 11.097], [0.642, 7.116, 11.426], [8.94, 2.442, 7.126], [2.239, 0.499, 6.411], [9.228, 8.556, 7.068], [8.087, 7.658, 6.299], [5.133, 6.892, 8.691], [8.111, 5.044, 6.701], [3.501, 2.99, 6.263], [4.367, 2.756, 9.296], [4.866, 2.257, 6.753], [0.045, 3.051, 10.744], [2.849, 6.98, 5.905], [7.866, 4.424, 11.687], [3.508, 9.333, 8.586], [3.264, 0.193, 7.692], [6.653, 6.576, 8.243], [2.259, 8.384, 8.123], [8.126, 6.767, 10.481], [1.764, 4.451, 12.456], [10.312, 6.6, 19.64], [4.002, 10.192, 11.571], [0.204, 7.961, 6.611], [2.311, 4.325, 10.055], [7.299, 1.981, 11.04], [2.696, 7.91, 14.488], [3.9, 5.042, 13.56], [1.28, 2.091, 13.66], [8.663, 4.085, 9.237], [6.665, 3.279, 11.883], [3.408, 9.619, 10.17], [10.326, 5.546, 10.924], [4.213, 8.518, 14.26], [1.899, 1.811, 9.544], [9.157, 2.825, 15.557], [9.102, 10.183, 6.816], [2.8, 1.732, 5.48], [9.939, 0.973, 9.045], [10.285, 8.018, 24.093], [6.331, 10.083, 18.589], [7.155, 2.046, 19.118], [6.785, 2.77, 24.095], [0.541, 7.294, 13.015], [1.538, 4.064, 24.467], [3.285, 1.295, 22.706], [5.062, 7.938, 20.672], [10.284, 9.27, 22.509], [3.285, 2.769, 24.093], [5.21, 1.287, 19.136], [10.383, 8.654, 20.503], [5.011, 0.01, 20.848], [8.297, 6.373, 18.963], [8.535, 1.624, 24.52], [3.285, 6.546, 22.708], [6.786, 6.545, 22.707], [8.534, 9.313, 24.467], [8.536, 5.433, 22.995], [8.44, 10.438, 20.86], [10.286, 6.548, 22.704], [1.534, 1.622, 24.518], [10.215, 3.344, 17.196], [5.853, 4.407, 15.76], [1.795, 0.116, 16.664], [10.154, 4.208, 20.317], [3.285, 8.019, 24.095], [5.035, 1.623, 24.519], [5.009, 1.772, 17.145], [1.773, 7.794, 20.557], [10.285, 1.296, 22.707], [1.538, 10.275, 20.864], [3.436, 5.218, 18.879], [5.036, 6.873, 24.519], [5.067, 6.424, 19.26], [6.784, 9.268, 22.511], [10.284, 4.02, 22.513], [9.04, 4.406, 18.546], [6.747, 9.052, 20.356], [9.032, 1.27, 19.477], [6.786, 8.018, 24.094], [3.54, 7.864, 18.71], [8.417, 5.264, 20.879], [5.031, 4.064, 24.468], [8.532, 4.065, 24.469], [6.628, 7.68, 18.657], [6.785, 1.296, 22.708], [0.192, 2.581, 19.152], [8.538, 6.872, 24.52], [5.035, 0.183, 22.994], [8.425, 7.917, 20.423], [1.592, 4.869, 20.71], [3.285, 4.019, 22.51], [3.442, 3.847, 20.363], [6.974, 3.704, 20.401], [1.534, 0.183, 22.992], [4.976, 5.206, 20.913], [5.035, 5.433, 22.995], [5.034, 9.313, 24.468], [8.534, 0.184, 22.994], [6.785, 4.018, 22.512], [0.224, 8.176, 15.304], [3.259, 9.27, 20.359], [1.533, 9.314, 24.466], [8.779, 2.748, 20.854], [0.818, 5.189, 17.692], [3.285, 9.268, 22.51], [10.285, 2.769, 24.095], [1.816, 6.508, 18.978], [1.534, 5.434, 22.995], [1.534, 6.873, 24.52], [5.178, 2.737, 20.586], [1.096, 7.769, 17.529], [0.174, 6.418, 16.34], [4.965, 8.948, 17.474], [5.191, 7.236, 14.24], [2.96, 1.69, 17.038], [9.312, 1.319, 17.436], [4.634, 5.758, 15.412], [9.511, 10.483, 15.394], [8.981, 6.636, 16.996], [3.657, 2.45, 15.093], [0.368, 5.03, 15.109], [3.834, 5.384, 11.575], [10.075, 9.8, 18.872], [2.126, 3.798, 14.495], [2.959, 5.2, 15.9], [3.215, 2.361, 18.998], [4.598, 9.444, 15.549], [6.404, 2.805, 13.386], [5.46, 0.248, 11.248], [5.711, 2.486, 15.239], [1.507, 2.934, 16.419], [4.965, 6.894, 16.918], [6.621, 5.113, 18.951], [0.159, 9.712, 16.888], [3.751, 10.32, 18.509]]}, "structure_after_r2SCAN": {"cell_angstrom": [10.5, 10.5, 30.0], "elements": "O O Si O O O O O O O Si O O O Si Si O O Si Si O O Si Si O O Si O Si Si O Si Si Si Si Si O Si Si O Si O Si O O O O O Si O O O O O O Si O O O O O O O Si O O Si O O O O O Hf O O Hf O O O O O Hf Hf Hf O Hf O O O O Hf O O O Hf O O Hf Hf O O O O O O O Hf O O O Hf Hf Hf O O O O O O O O Hf O O O Hf Hf Hf O Hf O Hf O O Hf O O O O Hf Hf Hf O O O Nb Zr O Zr O Nb O O O O Zr O Zr O O O O O Zr O O O Zr O", "tags": "0101110100101101000010010111110001110000000001010000111101111101111110002112122122111122222122111122112112122111211221212211211212222112112212211111111111111111111111111", "positions_angstrom": [[8.918, 8.432, 8.659], [4.214, 9.126, 12.74], [9.775, 1.052, 7.425], [7.741, 9.7, 10.508], [10.172, 8.269, 10.829], [5.343, 4.027, 11.328], [4.837, 8.443, 8.257], [2.14, 6.762, 10.976], [6.283, 1.078, 8.873], [0.777, 1.049, 6.838], [8.769, 1.28, 15.791], [5.702, 6.305, 5.828], [0.499, 0.637, 11.478], [4.86, 6.59, 10.25], [7.134, 6.383, 6.701], [1.52, 0.791, 12.768], [3.78, 4.45, 5.574], [2.109, 9.531, 5.713], [1.842, 8.138, 6.554], [5.511, 2.351, 8.227], [7.201, 1.095, 15.594], [2.535, 3.349, 7.527], [4.111, 5.93, 6.224], [8.621, 5.196, 10.499], [6.579, 3.515, 8.004], [1.343, 9.862, 13.503], [0.435, 1.563, 10.184], [3.028, 0.844, 12.121], [1.253, 8.356, 14.004], [8.66, 8.341, 10.205], [4.159, 5.885, 7.848], [8.142, 3.76, 7.726], [2.794, 3.078, 9.096], [6.782, 0.59, 10.387], [1.004, 4.3, 11.091], [0.668, 7.124, 11.391], [8.94, 2.442, 7.126], [2.239, 0.499, 6.411], [9.228, 8.556, 7.068], [8.087, 7.658, 6.299], [5.133, 6.892, 8.691], [8.111, 5.044, 6.701], [3.501, 2.99, 6.263], [4.367, 2.756, 9.296], [4.866, 2.257, 6.753], [0.062, 3.061, 10.736], [2.849, 6.98, 5.905], [7.903, 4.424, 11.696], [3.508, 9.333, 8.586], [3.264, 0.193, 7.692], [6.653, 6.576, 8.243], [2.259, 8.384, 8.123], [8.146, 6.767, 10.474], [1.811, 4.446, 12.434], [10.37, 6.551, 19.587], [4.018, 10.202, 11.562], [0.204, 7.961, 6.611], [2.312, 4.33, 10.028], [7.33, 1.988, 11.01], [2.736, 7.886, 14.46], [3.959, 5.03, 13.525], [1.309, 2.091, 13.645], [8.663, 4.085, 9.237], [6.698, 3.279, 11.862], [3.417, 9.623, 10.164], [10.34, 5.547, 10.918], [4.253, 8.498, 14.229], [1.9, 1.809, 9.532], [9.239, 2.817, 15.545], [9.102, 10.183, 6.816], [2.8, 1.732, 5.48], [9.939, 0.973, 9.045], [10.34, 7.946, 24.05], [6.395, 10.03, 18.55], [7.206, 1.996, 19.076], [6.84, 2.698, 24.053], [0.586, 7.302, 12.976], [1.593, 3.992, 24.424], [3.34, 1.223, 22.663], [5.114, 7.879, 20.637], [10.338, 9.198, 22.467], [3.34, 2.697, 24.051], [5.266, 1.24, 19.103], [10.437, 8.583, 20.464], [5.065, -0.048, 20.798], [8.358, 6.314, 18.924], [8.59, 1.552, 24.477], [3.34, 6.474, 22.665], [6.841, 6.473, 22.664], [8.588, 9.241, 24.425], [8.59, 5.361, 22.952], [8.474, 10.379, 20.816], [10.341, 6.476, 22.661], [1.589, 1.55, 24.475], [10.293, 3.292, 17.198], [5.954, 4.372, 15.704], [1.813, 0.08, 16.623], [10.21, 4.13, 20.295], [3.34, 7.947, 24.052], [5.089, 1.551, 24.476], [5.078, 1.712, 17.101], [1.832, 7.73, 20.498], [10.339, 1.224, 22.664], [1.6, 10.214, 20.812], [3.494, 5.172, 18.841], [5.09, 6.801, 24.477], [5.125, 6.371, 19.228], [6.839, 9.196, 22.468], [10.339, 3.948, 22.47], [9.114, 4.354, 18.517], [6.806, 8.989, 20.32], [9.064, 1.206, 19.435], [6.841, 7.946, 24.052], [3.605, 7.813, 18.655], [8.479, 5.198, 20.835], [5.086, 3.992, 24.425], [8.586, 3.993, 24.427], [6.687, 7.623, 18.622], [6.84, 1.224, 22.665], [0.248, 2.508, 19.114], [8.592, 6.8, 24.477], [5.09, 0.111, 22.952], [8.481, 7.851, 20.386], [1.644, 4.802, 20.658], [3.34, 3.947, 22.467], [3.496, 3.797, 20.319], [7.026, 3.643, 20.368], [1.588, 0.111, 22.949], [5.031, 5.144, 20.867], [5.09, 5.361, 22.952], [5.089, 9.241, 24.425], [8.588, 0.112, 22.952], [6.839, 3.946, 22.469], [0.255, 8.169, 15.261], [3.311, 9.209, 20.314], [1.588, 9.242, 24.423], [8.832, 2.677, 20.813], [0.863, 5.154, 17.613], [3.34, 9.196, 22.468], [10.34, 2.697, 24.053], [1.866, 6.458, 18.911], [1.589, 5.362, 22.952], [1.588, 6.801, 24.477], [5.227, 2.686, 20.544], [1.145, 7.723, 17.464], [0.201, 6.399, 16.283], [5.037, 8.907, 17.428], [5.238, 7.226, 14.185], [3.029, 1.626, 16.992], [9.359, 1.249, 17.382], [4.731, 5.725, 15.368], [9.596, 10.488, 15.3], [9.004, 6.599, 16.944], [3.713, 2.394, 15.052], [0.48, 5.06, 15.023], [3.861, 5.369, 11.569], [10.114, 9.737, 18.835], [2.182, 3.778, 14.492], [3.086, 5.134, 15.891], [3.286, 2.32, 18.938], [4.637, 9.437, 15.505], [6.439, 2.782, 13.351], [5.474, 0.266, 11.244], [5.767, 2.446, 15.216], [1.582, 2.906, 16.389], [5.044, 6.87, 16.856], [6.68, 5.056, 18.921], [0.172, 9.694, 16.845], [3.812, 10.273, 18.452]]}, "run_times": ["melt and quench of 2 cells with the learned potential PET-MAD, 64 runs (169 atoms): 2,537 to 5,374 s each on 4 vCPUs (AMD EPYC, Intel Xeon).", "r²SCAN relaxation, 128 runs (169 atoms): 93 to 1,081 s each on 16 vCPUs (AMD EPYC, Intel Xeon).", "HSE06 single point, 4 runs (169 atoms): 486 to 819 s each on 16 vCPUs (AMD EPYC, Intel Xeon)."]}